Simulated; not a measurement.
{"formula": "MgPt5Si", "space_group": "P4/mmm", "property": "orbital make-up of the electronic states", "method": {"name": "r²SCAN, with Löwdin's projections of the states", "program": "our DFT code", "known_error": "In our tests on 61 crystals, our DFT code and VASP agreed within 0.05 eV on a centre and 1 point on a share nine times in ten, but another choice of orbitals often changes a share by 10 to 60% of itself, and typically moves a centre by 0.1 eV, or by 0.3 for an early metal's d and 0.7 for a metal's p."}, "notes": ["Our DFT code projects the states on free atoms' orbitals, made orthogonal by Löwdin's method, and our own script averages over energy, so counts and shares are approximate.", "A shell's centre is the mean energy of the middle 80% of its filled states, over all its element's atoms, and its marks are the means around their 10% and 90% points. Its count includes its share of the bonds, so a formally empty shell has one too.", "Energies are from the Fermi level, and states are counted down to −12 eV, or −17 for Si 3p. A shell may have gaps between its marks, so its centre is a mean and needn't be a level. Weight in a distant band can pull a mark far out, and the centre too.", "Densities of states are of both spins, and are converged to about 5%, except beside narrow peaks and in dips. Those at the Fermi level are averaged over about 0.1 eV, so beside a steep edge they take in its tail.", "The rest of the states lies in shells that aren't named, such as most elements' outer s, or in no orbital, as between the atoms. Most metals' empty p shells aren't projected on, so their neighbours' counts and shares take in part of that weight.", "These states are calculated without spin–orbit coupling, which would split Pt 5d."], "structure": {"cell": {"a": 3.912, "c": 7.03}, "sites": [["Mg", "1a", 0, 0, 0], ["Pt", "1c", 0.5, 0.5, 0], ["Pt", "4i", 0, 0.5, 0.2914], ["Si", "1d", 0.5, 0.5, 0.5]], "relaxed_in": "r²SCAN", "starting_structure": "a calculated one, made by putting other elements into a structure from the Materials Project or the Crystallography Open Database and relaxing it with the learned potential PET-OMat"}, "values": {"filled_shells": {"Pt 5d": {"electrons_per_atom": 9.1, "centre_eV": -3.19, "lower_mark_eV": -5.6, "upper_mark_eV": -1.0}, "Si 3p": {"electrons_per_atom": 2.8, "centre_eV": -4.88, "lower_mark_eV": -7.3, "upper_mark_eV": -0.8}}, "states_at_the_fermi_level_per_eV_per_atom": 0.6, "mean_states_per_eV_per_atom_in_ranges_from_the_fermi_level": {"−1.5 to 0 eV": 0.97, "−0.3 to 0 eV": 0.74, "0 to 0.3 eV": 0.46, "0 to 1.5 eV": 0.22}, "shares_at_the_fermi_level_percent": {"Pt 5d": 73, "Si 3p": 7, "the rest": 19}, "states_at_the_fermi_level_per_eV_per_atom_of_its_element": {"Pt 5d": 0.61, "Si 3p": 0.31}}, "ground_state": {"method": "r²SCAN", "program": "our DFT code", "energy_above_hull_meV_per_atom": 11, "magnetic_order": "none"}, "notes_on_the_results": {"notes": ["Within 1.5 eV of the Fermi level the density of states, per eV and atom and averaged over about 0.1 eV, is highest (1.55) at −1.35 eV. Within 1.5 eV of the Fermi level it is lowest (0.096) at +0.95 eV."]}, "run_times": {"this_property": ["Our DFT code, r²SCAN single point with density of states (7 atoms, 405 k-points, 2,890-point k-mesh for the density of states): 32 s on 4 vCPUs (AMD EPYC)."]}}